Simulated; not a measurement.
{"formula": "Ca2MgIn9", "space_group": "P4/mmm", "property": "electric field gradients and quadrupole couplings", "method": {"name": "r²SCAN", "program": "dft", "known_error": "In our tests on 74 crystals, 83 quadrupole couplings of various elements lay typically 10% from the measured ones, and within 25% four times in five, though small ones can be far off."}, "notes": ["Spin–orbit coupling is left out, which can move the gradients at and beside In. In our tests it moved some heavy elements' by next to nothing, and Bi's in Bi₂Se₃ by over half."], "caution": "Some of these results are doubtful; see the notes after them.", "values": {"sites": null}, "structure": {"cell": {"a": 4.67, "c": 13.894}, "sites": [["Ca", "2g", 0, 0, 0.3278], ["Mg", "1a", 0, 0, 0], ["In", "1c", 0.5, 0.5, 0], ["In", "2e", 0, 0.5, 0.5], ["In", "2h", 0.5, 0.5, 0.3368], ["In", "4i", 0, 0.5, 0.1575]], "relaxed_in": "r²SCAN", "starting_structure": "a calculated one from the Alexandria database"}, "ground_state": {"method": "r²SCAN", "program": "dft", "energy_above_hull_meV_per_atom": 25, "magnetic_order": "none"}, "notes_on_the_results": {"notes": ["The gradients are for atoms at rest. Vzz is the tensor's principal value of largest size, in 10²¹ V/m², and η its asymmetry. C_Q is the size of eQVzz/h, for ¹¹⁵In, which has spin 9/2 and Q = +772 mb (Stone, IAEA, INDC(NDS)-0833, 2021). A site's number counts its element's sites in the structure's order. None is given as a value, since a gradient at In didn't settle.", "The gradient at In1 didn't settle, since its Vzz of about +0.42 changes by 0.14 on a coarser mesh of k-points.", "At In2, Vzz = +6.33 at right angles to c and η = 0.75, so ¹¹⁵In has C_Q = 118 MHz and its highest NQR line at 18.8 MHz. A coarser mesh of k-points changes it by 7%.", "At In3, Vzz = +7.32 along c and η = 0, so ¹¹⁵In has C_Q = 137 MHz and its highest NQR line at 22.8 MHz.", "At In4, Vzz = +4.88 at right angles to c and η = 0.26, so ¹¹⁵In has C_Q = 91.0 MHz and its highest NQR line at 15.1 MHz.", "By Löwdin's projections, In2's p orbital along the axis of Vzz holds 0.59 electrons, and the two across it 0.72 each on average; In3's p orbital along the axis of Vzz holds 0.55 electrons, and the two across it 0.70 each on average; In4's p orbital along the axis of Vzz holds 0.58 electrons, and the two across it 0.74 each on average. These counts move charge from anions to cations, so they compare only between sites with like neighbours, and to about 0.03 electron. In our tests an imbalance of under 0.2 electron followed the gradient poorly.", "Vzz at other sites: Ca +0.14, Mg −0.03. Vzz at Ca is unsure, since it changes much with the k-points.", "At another element's site that isn't called unsure, a coarser mesh of k-points may change the gradient by up to a quarter, or by 0.04 × 10²¹ V/m² where it is small."]}, "run_times": {"this_property": ["r²SCAN single point with electric field gradients (12 atoms, 588 k-points): 9 s on 16 vCPUs (AMD EPYC).", "r²SCAN single point with electric field gradients (12 atoms, 288 k-points): 17 s on 4 vCPUs (AMD EPYC).", "r²SCAN single point (12 atoms, 288 k-points): 36 s on 4 vCPUs (AMD EPYC).", "Together these used 5.9 vCPU-minutes."]}}